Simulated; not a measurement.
{"formula": "K2LiInAs2", "space_group": "Cmce", "property": "point defect", "of": {"defect": "O on As's site", "site": ["As", "8f", 0, 0.0984, 0.2312]}, "method": {"name": "HSE06 supercell at one k-point, with the atoms held where r²SCAN+rVV10 left them after a search in PBEsol, and corrected for its size", "program": "VASP 6.6.1, with our DFT code for the band gap and the permittivities, and pydefect 0.10.1 for the correction"}, "notes": ["Charges from +1 to −1 were calculated, in a supercell of 48 atoms whose images lie 11.9 Å apart. There, at one mean-value k-point, away from Γ, VASP relaxed twelve defect structures with PBEsol, and then, with r²SCAN+rVV10, the best at each charge that the defect held. A relaxation stops, often at its first step in the second functional, once it is predicted to gain under 4 meV more in the first or 8 meV in the second, and that gain is counted. One that runs out of steps may have up to 50 meV left. The size correction (after Kumagai and Oba) uses a static permittivity of 9.0 to 14.0 by axis. Of two sites it is on the one that is lowest at a charge of +1, by 0.05 eV in PBEsol. Its other charges were started only there, and on another site its levels may differ.", "Only the nearest neighbours are listed, so longer bonds may be left out.", "The remaining notes are on the crystal's structure and ground state.", "The gap in r²SCAN+rVV10 is typically 20 to 30% too narrow, by our tests."], "values": {"host_band_gap_eV": 1.42, "stable_charges": [1, -1], "further_charges_may_be_stable": true, "transition_levels": [{"charges": "+1/-1", "above_valence_band_eV": 1.29, "below_conduction_band_eV": 0.13}]}, "structure": {"cell": {"a": 12.818, "b": 15.461, "c": 6.367}, "sites": [["K", "8e", 0.25, 0.1766, 0.25], ["K", "8f", 0, 0.1741, 0.7263], ["Li", "8d", 0.3805, 0, 0], ["In", "8d", 0.1319, 0, 0], ["As", "8e", 0.25, 0.3987, 0.25], ["As", "8f", 0, 0.0984, 0.2312]], "relaxed_in": "r²SCAN+rVV10", "starting_structure": "a measured one from the Crystallography Open Database"}, "ground_state": {"method": "r²SCAN+rVV10", "program": "our DFT code", "energy_above_hull_meV_per_atom": 0, "magnetic_order": "none"}, "notes_on_the_results": {"notes": ["VASP then ran HSE06 on three of the defect's structures and on the perfect cell, with the atoms held. Those are the states that were stable in r²SCAN or might become so, and the hybrid hasn't tested any other charge. The valence-band top is the perfect cell's highest level, moved by r²SCAN's step from its k-point to the true top, and the gap of 1.4 eV is HSE06's by our DFT code.", "As the Fermi level rises through the gap, the defect's charge goes from +1 to −1. (+1/−1) lies 1.29 eV above the valence-band top and 0.13 eV below the conduction-band bottom. It takes more than one electron at once, but there the charge 0 lies 0.05 eV higher, so near that a negative U isn't shown.", "Counting from the valence-band top, the study from r²SCAN+rVV10's energies, in the same gap, has (+1/−1) at 1.19 eV.", "At a charge of +1, it has 2 Li at 2.05 Å and 2 In at 2.26 Å, where As had 2 In at 2.71 Å, 2 Li at 2.75 Å and 5 K at 3.36 to 3.52 Å (of which 5 K are now 3.89 to 4.67 Å away), and lies 1.0 Å off the site. At a charge of −1, it has 2 Li at 1.84 to 1.92 Å, 1 In at 2.15 Å and 2 K at 2.79 to 3.00 Å, where As had 2 In at 2.71 Å, 2 Li at 2.75 Å and 5 K at 3.36 to 3.52 Å (of which 3 K are now 4.22 to 4.63 Å away and 1 In is now 3.21 Å away), and lies 1.2 Å off the site, and one Li atom has moved 0.9 Å towards the defect's site."], "on_the_method": {"known_error": "Twenty donors' levels were 0.13 eV from measured ones on average, but the eight deeper than 0.1 eV were 0.3 off and the worst 1.2."}}, "run_times": {"this_property": ["Our DFT code, r²SCAN single point (24 atoms, 16 k-points): 22 s on 4 vCPUs (AMD EPYC).", "Our DFT code, r²SCAN single point (24 atoms, 72 k-points): 12 s on 16 vCPUs (AMD EPYC).", "Our DFT code, r²SCAN single point with band energies (24 atoms, 16 k-points, bands at 31 k-points): 12 s on 16 vCPUs (AMD EPYC).", "Our DFT code, r²SCAN single point with band energies, 3 runs (24 atoms, 16 k-points): from 27 s (bands at 9 k-points) to 31 s (bands at 5 k-points) on 4 vCPUs (AMD EPYC), summing to 86 s.", "Our DFT code, HSE06 single point with band energies (24 atoms, 45 k-points, bands at 1 k-point): 5.1 min on 32 vCPUs (AMD EPYC).", "Our DFT code, r²SCAN single point with band energies (24 atoms, 45 k-points, bands at 4 k-points): 12 s on 16 vCPUs (AMD EPYC).", "Our DFT code, r²SCAN DFPT Γ-point phonons, permittivity and Born charges with their ground state (24 atoms, 45 k-points, further k-points of its own for the field's response): 2.9 min on 16 vCPUs (AMD EPYC).", "pydefect, finite-size charge corrections, 13 runs: 2 to 3 s each on 4 vCPUs, summing to 28 s.", "Its runs, timed or not, include those on the perfect crystal, and the semilocal search for the defect's structures."]}}